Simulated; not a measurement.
{"formula": "Na10SrSn12", "space_group": "I-43m", "property": "spin–orbit splittings at the band edges", "method": {"name": "r²SCAN with spin–orbit coupling", "program": "dft", "known_error": "In our tests on 11 semiconductors with no atom heavier than tellurium, r²SCAN's split-off energies were typically 5% under the measured ones (in Carrier and Wei, arXiv:cond-mat/0403409), while its gaps are usually too narrow, and its spin splittings have had only one test against measurement (Sakano et al., arXiv:1205.3005)."}, "notes": ["The bands, and so the gap, were made self-consistent with spin–orbit coupling, with no atom moved.", "Coordinates of k are in the reciprocal axes of the conventional cell."], "structure": {"cell": {"a": 11.261}, "sites": [["Na", "8c", 0.1941, 0.1941, 0.1941], ["Na", "12d", 0.25, 0.5, 0], ["Sr", "2a", 0, 0, 0], ["Sn", "24g", 0.0917, 0.0917, 0.7202]], "relaxed_in": "r²SCAN", "starting_structure": "a measured one from the Crystallography Open Database"}, "values": {"r²SCAN_gap_without_the_coupling_eV": 0.94, "r²SCAN_gap_with_the_coupling_eV": 0.93, "valence_top_at": "near k = (0.46, 0.46, 0)", "conduction_bottom_at": "near k = (0.5, 0.5, 0.17)", "valence_spin_splitting_meV": 5, "valence_spin_splitting_coefficient_α_eV_Å": 0.1, "conduction_spin_splitting_meV": 0}, "ground_state": {"method": "r²SCAN", "program": "dft", "energy_above_hull_meV_per_atom": 0, "magnetic_order": "none"}, "notes_on_the_results": {"notes": ["Without the coupling, neither edge is a threefold level that lies clear of the other bands, so no split-off energy is given.", "Spins at the valence edge: the band's two branches lie 4.9 meV apart. The edge lies 0.033 Å⁻¹ from N, where time reversal makes them meet, and under 1 meV higher than the band there. Near N they part by 2αk, with a linear coefficient α of 0.10 eV Å along [1 −1 0], 0.07 along [1 1 0], and next to nothing at right angles to both. The spins turn the opposite way to k as k goes round the point, in Dresselhaus's pattern. Their component along any one axis makes up at most 67% of their squared length, with each direction of k weighted by its splitting squared. The points that are equivalent to it, or nearly, have other axes, and over them all the share is 33%. Rashba's pattern makes up 3% of the spins' squared length, with the same weights.", "Spins at the conduction edge: the band's two branches lie within 1 meV of each other. The edge lies 0.093 Å⁻¹ from N, where time reversal makes them meet, and 23 meV lower than the band there. That is more than the splitting, so the edge has been moved by something else, and no linear coefficient describes it. Close to N the band's branches part by 2αk, with α of 0.09 eV Å along [1 1 0], under 0.05 along [1 −1 0], and next to nothing at right angles to both, which doesn't count as the edge's.", "The remaining notes are on the crystal's structure and ground state.", "At its size, the gap in r²SCAN is typically 20 to 40% too narrow, by our tests, and can be under half the real one."]}, "run_times": {"this_property": ["r²SCAN+SOC single point with band energies (23 atoms, 3×3×3 k-mesh, with a search for the band edges over many further k-points): 1.8 min on 16 vCPUs (AMD EPYC)."]}}